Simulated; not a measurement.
{"formula": "Sr2PtHfO6", "space_group": "C2/m", "property": "electronic permittivity and Born charges", "method": {"name": "HSE06 perturbation theory, with the ions held, on the structure from r²SCAN", "program": "dft", "known_error": "In our tests of HSE06 on 19 crystals without moments, the electronic permittivity was typically 2% from the measured one, and at worst 35% too low."}, "notes": ["The indices and the reflectance, at normal incidence, hold well below the gap and above the vibrations, and the polarisability is by Clausius and Mossotti's relation. A single permittivity is a mean over directions, and the single index and the reflectance follow from the mean electronic permittivity. The principal indices are listed lowest first, and the birefringence is their spread.", "Tensors have x along a and y in the plane of a and b, and a Born tensor is that of the atom at its site's listed position, with a row for each direction of the field. An element's sites are numbered in the structure's order.", "The structure's stability wasn't tested in HSE06.", "The values leave out spin–orbit coupling.", "The remaining notes are on the crystal's structure and ground state.", "In our tests on compounds of Rh, Ir, Pd, Pt or Au with oxygen or a halogen, the gap in r²SCAN was typically 30 to 50% narrower than HSE06's, which may itself be too wide."], "values": {"electronic_permittivity": 4.7, "refractive_index": 2.17, "principal_refractive_indices": [2.159, 2.168, 2.175], "birefringence": 0.016, "reflectance_below_the_gap": 0.136, "electronic_polarisability_Å3_per_formula_unit": 17.1, "electronic_permittivity_tensor": [[4.71, 0, -0.02], [0, 4.66, 0], [-0.02, 0, 4.72]], "born_charges_e": [{"site": "Sr", "mean": 2.55, "tensor": [[2.54, 0, -0.04], [0, 2.55, 0], [-0.07, 0, 2.57]]}, {"site": "Pt", "mean": 3.35, "tensor": [[3.42, 0, 0.07], [0, 3.26, 0], [-0.12, 0, 3.38]]}, {"site": "Hf", "mean": 6.49, "tensor": [[6.44, 0, -0.7], [0, 6.4, 0], [0.67, 0, 6.61]]}, {"site": "O1", "mean": -2.5, "tensor": [[-3.49, 0, -1.24], [0, -1.44, 0], [-1.45, 0, -2.56]]}, {"site": "O2", "mean": -2.49, "tensor": [[-1.99, -0.89, 0.8], [-0.82, -2.97, 1.27], [0.62, 1.17, -2.5]]}]}, "structure": {"cell": {"a": 9.821, "b": 5.658, "c": 5.724, "beta": 125.46}, "sites": [["Sr", "4i", 0.2515, 0, 0.7564], ["Pt", "2a", 0, 0, 0], ["Hf", "2d", 0, 0.5, 0.5], ["O", "4i", 0.247, 0, 0.3093], ["O", "8j", 0.0334, 0.247, 0.7862]], "relaxed_in": "r²SCAN", "starting_structure": "a calculated one, made by putting other elements into a structure from the Materials Project or the Crystallography Open Database and relaxing it with the learned potential PET-OMat"}, "ground_state": {"method": "r²SCAN", "program": "dft", "energy_above_hull_meV_per_atom": 0, "magnetic_order": "none"}, "run_times": {"this_property": ["HSE06 single point (10 atoms, 36 k-points): 9 s on 16 vCPUs (AMD EPYC).", "HSE06 DFPT permittivity and Born charges with their ground state (10 atoms, 36 k-points, further k-points of its own for the field's response): 85 s on 16 vCPUs (AMD EPYC).", "Together these used 25 vCPU-minutes."]}}